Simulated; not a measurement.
{"formula": "La2CoScO6", "space_group": "Fm-3m", "property": "infrared spectrum", "method": {"name": "r²SCAN+U (U = 2.3 eV on Co), from the harmonic vibrations at Γ and the Born charges", "program": "dft", "known_error": "In our tests of r²SCAN on 200 measured infrared and Raman lines of 41 crystals, half of the frequencies were within 1.6% and nine in ten within 7%, soft ones worst, but no intensity was compared with a measurement."}, "notes": ["By symmetry, the optical modes are A1g + Eg + 2T2g, seen in Raman spectra alone; 4T1u, seen in infrared spectra alone; and T1g + T2u, seen in neither.", "Only a few kinds of bond are examined in naming a mode's motion, so it may also stretch others.", "The lines are at their harmonic, transverse frequencies, and a negative one is imaginary. Stability away from Γ wasn't calculated. Intensities are areas, averaged over directions and for a mole of the formula as it's written. A relative one has the largest as 100, and is null where symmetry forbids the line. Only the main shares of the kinetic energy are given.", "The remaining notes are on the crystal's structure and ground state.", "In a compound of low-spin Fe, Co or Ni without moments, the gap in r²SCAN+U can be too wide as well as too narrow."], "caution": "Some of these results are doubtful; see the notes after them.", "values": {"infrared_active_lines": 4, "strongest_line_cm-1": null, "as_calculated_for_the_unstable_structure": {"strongest_line_cm-1": 655, "its_intensity_km_per_mol": 4331, "total_intensity_km_per_mol": 10085, "highest_polar_longitudinal_frequency_cm-1": 763, "lines": [{"frequency_cm-1": -199, "symmetry": "T1g", "relative_intensity": null, "raman_active": false, "kinetic_energy": "O 100%"}, {"frequency_cm-1": 75, "symmetry": "T1u", "relative_intensity": 71, "raman_active": false, "kinetic_energy": "O 40%, La 40%, Co 16%"}, {"frequency_cm-1": 95, "symmetry": "T2g", "relative_intensity": null, "raman_active": true, "kinetic_energy": "La 98%"}, {"frequency_cm-1": 253, "symmetry": "T2u", "relative_intensity": null, "raman_active": false, "kinetic_energy": "O 100%"}, {"frequency_cm-1": 347, "symmetry": "T1u", "relative_intensity": 54, "raman_active": false, "kinetic_energy": "Sc 69%, O 30%"}, {"frequency_cm-1": 397, "symmetry": "T2g", "relative_intensity": null, "raman_active": true, "kinetic_energy": "O 98%"}, {"frequency_cm-1": 435, "symmetry": "T1u", "relative_intensity": 8, "raman_active": false, "kinetic_energy": "Co 61%, O 26%"}, {"frequency_cm-1": 655, "symmetry": "T1u", "relative_intensity": 100, "raman_active": false, "kinetic_energy": "O 84%", "motion": "stretches Co–O"}, {"frequency_cm-1": 673, "symmetry": "Eg", "relative_intensity": null, "raman_active": true, "kinetic_energy": "O 100%", "motion": "stretches Co–O"}, {"frequency_cm-1": 812, "symmetry": "A1g", "relative_intensity": null, "raman_active": true, "kinetic_energy": "O 100%", "motion": "stretches Co–O"}]}}, "structure": {"cell": {"a": 7.802}, "sites": [["La", "8c", 0.25, 0.25, 0.25], ["Co", "4a", 0, 0, 0], ["Sc", "4b", 0.5, 0.5, 0.5], ["O", "24e", 0.2408, 0, 0]], "relaxed_in": "r²SCAN+U (U = 2.3 eV on Co)", "starting_structure": "a calculated one from the Alexandria database"}, "ground_state": {"method": "r²SCAN+U", "program": "dft", "energy_above_hull_meV_per_atom": 44, "magnetic_order": "none"}, "notes_on_the_results": {"notes": ["No line or strength counts as a value, since the structure is unstable.", "The Born charges, as means over directions and each element's atoms, are 4.42 for La, 2.26 for Co, 4.41 for Sc and −2.59 for O. A line's dipole needn't follow from the mean Born charges, since their principal values run from −3.45 to −2.16 for O. A flat surface's strongest phonon polariton, at which the permittivity is −1, lies at 744 cm⁻¹.", "An imaginary frequency means that in r²SCAN+U the crystal would distort along that vibration. Moving the atoms along the vibration at 199i cm⁻¹ would lower the space group to I4/m, R-3 or C2/m, or further, depending on how its components are combined.", "The remaining notes are on the crystal's structure and ground state.", "The crystal lies 44 meV per atom above another structure of this formula, one from our own calculations in space group P2_1/c."]}, "run_times": {"this_property": ["r²SCAN+U DFPT Γ-point phonons, permittivity and Born charges with their ground state (10 atoms, 4×4×4 k-mesh, further k-points of its own for the field's response): 48 s on 4 vCPUs (Intel Xeon)."]}}